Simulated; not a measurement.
{"formula": "SrLaS2F", "space_group": "P4/nmm", "property": "band gap", "method": {"name": "HSE06, without phonons or spin–orbit coupling, but for the values that name the coupling", "program": "dft", "known_error": "In our tests on 150 semiconductors to which it gave 1 to 4 eV, HSE06 missed the measured gap by 0.3 eV on average, and was up to about 1 eV too narrow in ionic ones."}, "structure": {"origin_choice": 2, "cell": {"a": 4.125, "c": 14.277}, "sites": [["Sr", "2c", 0.25, 0.25, 0.0972], ["La", "2c", 0.25, 0.25, 0.6278], ["S", "2c", 0.25, 0.25, 0.4072], ["S", "2c", 0.25, 0.25, 0.8104], ["F", "2a", 0.75, 0.25, 0]], "relaxed_in": "r²SCAN", "starting_structure": "a calculated one from the Alexandria database"}, "values": {"band_gap_eV": 1.13, "gap_type": "direct", "valence_top_at": "Z", "conduction_bottom_at": "Z", "least_direct_gap_eV": 1.13, "band_gap_with_spin_orbit_eV": 1.09}, "ground_state": {"method": "r²SCAN", "program": "dft", "energy_above_hull_meV_per_atom": 122, "band_gap_eV": 0.7, "magnetic_order": "none"}, "notes_on_the_results": {"notes": ["The conduction bands are as low at Γ, to within 0.01 eV.", "The gap with spin–orbit coupling is HSE06's, less the 0.04 eV that the coupling takes from the gap in r²SCAN on this structure."]}, "run_times": {"this_property": ["HSE06 single point with band energies (10 atoms, 98 k-points, bands at 4 k-points): 23 s on 16 vCPUs (AMD EPYC).", "r²SCAN+SOC single point with band energies (10 atoms, 64 k-points, with a search for the band edges over many further k-points): 10 s on 16 vCPUs (AMD EPYC).", "Together these used 8.8 vCPU-minutes.", "Of these, the runs added for a study of the band edges with spin–orbit coupling (methods run: r²SCAN+SOC) used 2.7 vCPU-minutes.", "A calculation may also rest on runs that weren't added for it."]}}